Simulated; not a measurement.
{"formula": "BeP2", "space_group": "P4_12_12", "property": "effective masses", "method": {"name": "r²SCAN without spin–orbit coupling or phonons, as the bare bands' conductivity masses, averaged over each edge's carriers at 300 K", "program": "The DFT code and BoltzTraP2 26.3.1", "known_error": "In our tests against HSE06 with spin–orbit coupling, r²SCAN's mean masses were 8% off for the electrons of 12 semiconductors and 13% off for the holes of nine, which were mostly too light."}, "notes": ["A carrier's mass is the harmonic mean over directions.", "The distance to the next band is the least at one k-point, among the states within 0.1 eV of the edge.", "The remaining notes are on the crystal's structure and ground state.", "The gap in r²SCAN is typically 20 to 30% too narrow, by our tests."], "structure": {"cell": {"a": 4.798, "c": 17.114}, "sites": [["Be", "8b", 0.1467, 0.343, 0.303], ["P", "8b", 0.0083, 0.9827, 0.6257], ["P", "8b", 0.1696, 0.6798, 0.0525]], "relaxed_in": "r²SCAN", "starting_structure": "a guess, made by putting other elements into another crystal's structure, and relaxing or resizing it with learned potentials"}, "values": {"electron_mass_mₑ": 0.93, "electron_masses_by_direction_mₑ": {"in the ab plane": 1.1, "along c": 0.71}, "electron_density_of_states_mass_mₑ": 1.8, "effective_density_of_conduction_states_at_300_K_per_cm3": 6.1e+19, "conduction_bottom_at": "Γ", "distance_to_the_next_conduction_band_eV": 0.13, "hole_mass_mₑ": 0.62, "hole_masses_by_direction_mₑ": {"in the ab plane": 0.9, "along c": 0.38}, "hole_density_of_states_mass_mₑ": 1.6, "effective_density_of_valence_states_at_300_K_per_cm3": 5.1e+19, "valence_top_at": "M", "distance_to_the_next_valence_band_eV": 0.0}, "ground_state": {"method": "r²SCAN", "program": "dft", "energy_above_hull_meV_per_atom": 22, "magnetic_order": "none"}, "notes_on_the_results": {"notes": ["Two bands meet at the valence top.", "The remaining notes are on the crystal's structure and ground state.", "The crystal lies 22 meV per atom above another structure of this formula, one from the Materials Project in space group C2/c."]}, "run_times": {"this_property": ["r²SCAN single point with band energies, 6 runs (24 atoms, 32 k-points): from 8 s (bands at 26 k-points) to 39 s (bands at 320 k-points) on 16 vCPUs (AMD EPYC), summing to 2.8 min.", "r²SCAN single point with band energies (24 atoms, 32 k-points, bands at 1 k-point): 11 s on 4 vCPUs (AMD EPYC).", "BoltzTraP2, band interpolation and Boltzmann transport (24 atoms, 11 bands, 617 irreducible k-points): 11 s on 4 vCPUs (AMD EPYC).", "Together these used 46 vCPU-minutes."]}}